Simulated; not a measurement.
{"formula": "Lu3Al5O12", "space_group": "Ia-3d", "property": "point defect", "of": {"defect": "Si on Al's site", "site": ["Al", "24d", 0.375, 0, 0.25]}, "method": {"name": "HSE06 supercell at one k-point, with the atoms held where r²SCAN left them after a search in PBEsol, and corrected for its size", "program": "VASP 6.6.1, with our DFT code for the band gap and the permittivities, and pydefect 0.10.1 for the correction", "known_error": "Twenty donors' levels were 0.13 eV from measured ones on average, but the eight deeper than 0.1 eV were 0.3 off and the worst 1.2."}, "notes": ["Charges from +1 to −1 were calculated, in a supercell of 80 atoms whose images lie 10.3 Å apart. There, at one mean-value k-point, away from Γ, VASP relaxed twelve defect structures with PBEsol, and then, with r²SCAN, the best at each charge that the defect held. A relaxation stops, often at its first step in the second functional, once it is predicted to gain under 4 meV more in the first or 8 meV in the second, and that gain is counted. One that runs out of steps may have up to 50 meV left. The size correction (after Kumagai and Oba) uses a static permittivity of 11.7. Of two sites it is on the one that is lowest at a charge of +1, by 0.68 eV in PBEsol. Its other charges were started only there, and on another site its levels may differ.", "Only the nearest neighbours are listed, so longer bonds may be left out.", "The remaining notes are on the crystal's structure and ground state.", "The gap in r²SCAN is typically 20 to 30% too narrow, by our tests."], "caution": "Some of these results are doubtful; see the notes after them.", "values": {"host_band_gap_eV": 6.64, "stable_charges": null, "transition_levels": [{"charges": "+1/0", "above_valence_band_eV": null, "below_conduction_band_eV": null}, {"charges": "0/-1", "above_valence_band_eV": null, "below_conduction_band_eV": null}]}, "structure": {"cell": {"a": 11.898}, "sites": [["Lu", "24c", 0.125, 0, 0.25], ["Al", "16a", 0, 0, 0], ["Al", "24d", 0.375, 0, 0.25], ["O", "96h", 0.0298, 0.0522, 0.6495]], "relaxed_in": "r²SCAN", "starting_structure": "a calculated one from the Materials Project"}, "ground_state": {"method": "r²SCAN", "program": "our DFT code", "energy_above_hull_meV_per_atom": 0, "magnetic_order": "none"}, "notes_on_the_results": {"notes": ["VASP then ran HSE06 on three of the defect's structures and on the perfect cell, with the atoms held. Those are the states that were stable in r²SCAN or might become so, and the hybrid hasn't tested any other charge. The valence-band top is the perfect cell's highest level, moved by r²SCAN's step from its k-point to the true top, and the gap of 6.6 eV is HSE06's by our DFT code.", "As the Fermi level rises through the gap, the defect's charge seems to go from +1 to 0, then −1. (+1/0) isn't settled: at a charge of 0, the study in r²SCAN, with self-interaction taken out, traps its electron, and the hybrid binds it less than that study does, and by under 0.6 eV if at all, on a structure from that study. Whatever that state's energy, the charges +1 and −1 cross 6.47 eV above the valence-band top and 0.17 eV below the conduction-band bottom, so the donor level is at least that deep. (0/−1) isn't settled: at a charge of 0, the study in r²SCAN, with self-interaction taken out, traps its electron, and the hybrid binds it less than that study does, and by under 0.6 eV if at all, on a structure from that study. The charge of −1 may not be stable at all, since the state at a charge of 0 may lie lower.", "Counting from the valence-band top, the study from r²SCAN's energies, in the same gap, has (+1/0) at 6.01 eV. That study's energy at a charge of 0 isn't plain r²SCAN's, whose self-interaction tends to spread a carrier. The trapped electron's energy is taken from its orbital, as calculated in the same structure without that carrier. Not all of that study's levels are settled.", "At a charge of +1, it has 4 O at 1.64 Å, where Al had 4 O at 1.76 Å. At a charge of −1, it has 3 O at 1.67 to 1.70 Å, where Al had 4 O at 1.76 Å (of which 1 O is now 2.85 Å away), and lies 0.9 Å off the site.", "With self-interaction taken out, the study in r²SCAN traps an electron 0.62 eV from the conduction-band bottom, at a charge of 0. Methods can differ by half an eV or more on such a carrier, even on one structure.", "These further numbers aren't settled. A state at a charge of 0 isn't counted, since a carrier is bound less than in r²SCAN with its self-interaction taken out. If it is counted, then by HSE06's own states, at +1, 0 and −1, (+1/0) lies 0.26 eV below the conduction-band bottom, and (0/−1) lies 0.08 eV below the conduction-band bottom.", "No starting structure put a second electron into the first one's distortion, so a state with two may lie lower than any here, which would deepen its level or add one.", "HSE06 often makes so wide a gap too narrow, by a few tenths of an eV or, in the widest, by over 2 eV, so levels may lie further from one edge or both than is given, and one just inside the true gap may be missed."]}, "run_times": {"this_property": ["Our DFT code, r²SCAN single point (80 atoms, 3×3×3 k-mesh): 28 s on 4 vCPUs (Intel Xeon 6975P-C).", "Our DFT code, HSE06 single point (80 atoms, 2×2×2 k-mesh): 4.0 min on 16 vCPUs (Intel Xeon).", "Our DFT code, r²SCAN single point with band energies (80 atoms, 3×3×3 k-mesh, bands at 4 k-points): 29 s on 4 vCPUs (AMD EPYC).", "Our DFT code, r²SCAN DFPT Γ-point phonons, permittivity and Born charges with their ground state (80 atoms, 3×3×3 k-mesh, further k-points of its own for the field's response): 3.8 min on 16 vCPUs (AMD EPYC).", "pydefect, finite-size charge corrections, 17 runs: 2 to 3 s each on 4 vCPUs, summing to 38 s.", "Its runs, timed or not, include those on the perfect crystal, and the semilocal search for the defect's structures."]}}